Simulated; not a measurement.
{"formula": "MnVAsO6", "space_group": "P-31c", "property": "Bader charges", "method": {"name": "r²SCAN+U (U = 1.7 eV on Mn and 1 eV on V), with Bader's analysis of the density", "program": "our DFT code", "known_error": "In our tests on over 100 crystals, our DFT code's and VASP's mean charges of an element differed by 0.01 e in the median, and by about 0.3 e at most, in perchlorates, where our DFT code's match a calculation with all the electrons."}, "notes": ["A Bader charge is not an oxidation state: in a salt it's usually smaller, and in an alloy it also counts how the atoms share the space.", "Our own script averages the atoms' charges, and gives any maximum of the density on a bond between two like atoms of a non-metal or metalloid to those atoms.", "The remaining notes are on the crystal's structure and ground state.", "In our tests on oxides of divalent Mn or Ni, the gap in r²SCAN with a U was mostly too narrow, by up to 1.8 eV.", "r²SCAN+U can choose the wrong magnetic order, or give one to a crystal that really has none."], "caution": "The crystal's structure or ground state is in some doubt; see the notes after the results.", "values": {"mean_charges_e": {"Mn": 1.67, "V": 2.38, "As": 2.9, "O": -1.16}, "mean_basin_volumes_Å3": {"Mn": 10.0, "V": 6.2, "As": 5.7, "O": 12.1}}, "structure": {"cell": {"a": 4.869, "c": 9.195}, "sites": [["Mn", "2b", 0, 0, 0], ["V", "2c", "1/3", "2/3", 0.25], ["As", "2d", "2/3", "1/3", 0.25], ["O", "12i", 0.0073, 0.371, 0.6395]], "relaxed_in": "r²SCAN+U (U = 1.7 eV on Mn and 1 eV on V)", "starting_structure": "a calculated one from the Alexandria database"}, "ground_state": {"method": "r²SCAN+U", "program": "our DFT code", "energy_above_hull_meV_per_atom": 67, "magnetic_order": "ferromagnetic", "kind_of_order_is_decided_in_this_method": false}, "notes_on_the_results": {"notes": ["The remaining notes are on the crystal's structure and ground state.", "The magnetic order is undecided, since the lowest states are too close to rank with confidence.", "The gap depends on the order: in r²SCAN+U and on the same k-points, another state, with opposed spins and no net moment, has a gap that is 0.28 eV wider."]}, "run_times": {"this_property": ["Our DFT code, r²SCAN+U single point with Bader charges (18 atoms, 256 k-points, spin-polarised): 22 s on 16 vCPUs (AMD EPYC)."]}}